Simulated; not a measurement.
{"formula": "BaZnSbF7", "space_group": "P2_1/c", "property": "Bader charges", "method": {"name": "r²SCAN, with Bader's analysis of the density", "program": "our DFT code", "known_error": "In our tests on over 100 crystals, our DFT code's and VASP's mean charges of an element differed by 0.01 e in the median, and by about 0.3 e at most, in perchlorates, where our DFT code's match a calculation with all the electrons."}, "notes": ["A Bader charge is not an oxidation state: in a salt it's usually smaller, and in an alloy it also counts how the atoms share the space.", "Our own script averages the atoms' charges, and gives any maximum of the density on a bond between two like atoms of a non-metal or metalloid to those atoms.", "The values leave out spin–orbit coupling.", "The remaining notes are on the crystal's structure and ground state.", "The gap of a halide in r²SCAN is typically 25 to 35% too narrow, by our tests."], "caution": "The crystal's structure or ground state is in some doubt; see the notes after the results.", "values": {"mean_charges_e": {"Ba": 1.77, "Zn": 1.5, "Sb": 2.26, "F": -0.79}, "mean_basin_volumes_Å3": {"Ba": 24.6, "Zn": 8.9, "Sb": 15.9, "F": 13.9}}, "structure": {"cell": {"a": 5.329, "b": 11.173, "c": 9.878, "beta": 94.02}, "sites": [["Ba", "4e", 0.2412, 0.1582, 0.0358], ["Zn", "4e", 0.1998, 0.6497, 0.7853], ["Sb", "4e", 0.2792, 0.5774, 0.1412], ["F", "4e", 0.0028, 0.6967, 0.2217], ["F", "4e", 0.1423, 0.5668, 0.6158], ["F", "4e", 0.1376, 0.1219, 0.6341], ["F", "4e", 0.3151, 0.7279, 0.9546], ["F", "4e", 0.3568, 0.0076, 0.3649], ["F", "4e", 0.345, 0.5305, 0.3369], ["F", "4e", 0.4836, 0.7736, 0.7098]], "relaxed_in": "r²SCAN", "starting_structure": "a calculated one from the Materials Project"}, "ground_state": {"method": "r²SCAN", "program": "our DFT code", "energy_above_hull_meV_per_atom": 54, "magnetic_order": "none"}, "notes_on_the_results": {"notes": ["The remaining notes are on the crystal's structure and ground state.", "The crystal's relaxation moved far from the starting structure."]}, "run_times": {"this_property": ["Our DFT code, r²SCAN single point with Bader charges (40 atoms, 72 k-points): 50 s on 16 vCPUs (Intel Xeon)."]}}